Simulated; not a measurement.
{"formula": "CoSeO4·5H2O", "space_group": "P-1", "property": "infrared spectrum", "method": {"name": "r²SCAN+U+rVV10 (U = 2.3 eV on Co), from the harmonic vibrations at Γ and the Born charges, with those charges from Berry phases, and with the electronic permittivity in HSE06", "program": "dft", "known_error": "In our tests of r²SCAN on 200 measured infrared and Raman lines of 41 crystals, half of the frequencies were within 1.6% and nine in ten within 7%, soft ones worst, but no intensity was compared with a measurement; none of those tests was on a magnet."}, "notes": ["In our tests HSE06's electronic permittivity was 5% below the measured one in MnO, and 7 to 25% below PBEsol+U's in four oxides.", "By symmetry, the optical modes are 60Ag, seen in Raman spectra alone; and 63Au, seen in infrared spectra alone.", "Only a few kinds of bond are examined in naming a mode's motion, so it may also stretch others.", "The lines are at their harmonic, transverse frequencies. Stability away from Γ wasn't calculated. Intensities are areas, averaged over directions and for a mole of the formula as it's written. A relative one has the largest as 100, and is null where symmetry forbids the line. Only the main shares of the kinetic energy are given.", "Harmonic stretches of bonds to H lie several per cent above the real ones.", "The remaining notes are on the crystal's structure and ground state.", "In our tests on oxides, the gap in r²SCAN with a U missed measured ones by 0.5 eV on average, and was about as often too wide as too narrow.", "r²SCAN+U+rVV10 can choose the wrong magnetic order, or give one to a crystal that really has none."], "caution": "The crystal's structure or ground state is in some doubt; see the notes after the results.", "values": {"infrared_active_lines": 63, "strongest_line_cm-1": 3416, "its_intensity_km_per_mol": 3199, "total_intensity_km_per_mol": 19251, "highest_polar_longitudinal_frequency_cm-1": 3668, "lines": [{"frequency_cm-1": 58, "symmetry": "Ag", "relative_intensity": null, "raman_active": true, "kinetic_energy": "O 66%, Se 31%"}, {"frequency_cm-1": 66, "symmetry": "Au", "relative_intensity": 0, "raman_active": false, "kinetic_energy": "O 64%, Co 30%"}, {"frequency_cm-1": 81, "symmetry": "Ag", "relative_intensity": null, "raman_active": true, "kinetic_energy": "O 67%, Se 30%", "motion": "shifts SeO₄ groups"}, {"frequency_cm-1": 93, "symmetry": "Ag", "relative_intensity": null, "raman_active": true, "kinetic_energy": "O 62%, Se 35%", "motion": "shifts SeO₄ groups"}, {"frequency_cm-1": 94, "symmetry": "Au", "relative_intensity": 0, "raman_active": false, "kinetic_energy": "O 82%", "motion": "shifts H₂O groups"}, {"frequency_cm-1": 94, "symmetry": "Au", "relative_intensity": 0, "raman_active": false, "kinetic_energy": "O 65%, Co 28%", "motion": "shifts H₂O groups"}, {"frequency_cm-1": 106, "symmetry": "Au", "relative_intensity": 0, "raman_active": false, "kinetic_energy": "O 65%, Co 21%"}, {"frequency_cm-1": 111, "symmetry": "Ag", "relative_intensity": null, "raman_active": true, "kinetic_energy": "O 85%", "motion": "shifts H₂O groups"}, {"frequency_cm-1": 117, "symmetry": "Ag", "relative_intensity": null, "raman_active": true, "kinetic_energy": "O 84%", "motion": "shifts H₂O groups"}, {"frequency_cm-1": 126, "symmetry": "Ag", "relative_intensity": null, "raman_active": true, "kinetic_energy": "O 89%", "motion": "shifts H₂O groups"}, {"frequency_cm-1": 130, "symmetry": "Au", "relative_intensity": 0, "raman_active": false, "kinetic_energy": "O 85%"}, {"frequency_cm-1": 140, "symmetry": "Ag", "relative_intensity": null, "raman_active": true, "kinetic_energy": "O 74%, Se 20%", "motion": "shifts H₂O groups"}, {"frequency_cm-1": 143, "symmetry": "Au", "relative_intensity": 0, "raman_active": false, "kinetic_energy": "O 67%, Co 23%", "motion": "shifts H₂O groups"}, {"frequency_cm-1": 147, "symmetry": "Ag", "relative_intensity": null, "raman_active": true, "kinetic_energy": "O 86%"}, {"frequency_cm-1": 147, "symmetry": "Au", "relative_intensity": 0, "raman_active": false, "kinetic_energy": "O 48%, Co 37%"}, {"frequency_cm-1": 152, "symmetry": "Au", "relative_intensity": 1, "raman_active": false, "kinetic_energy": "O 62%, Co 27%"}, {"frequency_cm-1": 164, "symmetry": "Ag", "relative_intensity": null, "raman_active": true, "kinetic_energy": "O 89%", "motion": "shifts H₂O groups"}, {"frequency_cm-1": 167, "symmetry": "Au", "relative_intensity": 1, "raman_active": false, "kinetic_energy": "Co 46%, O 43%"}, {"frequency_cm-1": 169, "symmetry": "Au", "relative_intensity": 0, "raman_active": false, "kinetic_energy": "O 56%, Co 35%"}, {"frequency_cm-1": 171, "symmetry": "Ag", "relative_intensity": null, "raman_active": true, "kinetic_energy": "O 90%", "motion": "turns SeO₄ groups"}, {"frequency_cm-1": 173, "symmetry": "Au", "relative_intensity": 1, "raman_active": false, "kinetic_energy": "O 64%, Co 29%"}, {"frequency_cm-1": 178, "symmetry": "Ag", "relative_intensity": null, "raman_active": true, "kinetic_energy": "O 91%", "motion": "shifts H₂O groups"}, {"frequency_cm-1": 180, "symmetry": "Au", "relative_intensity": 0, "raman_active": false, "kinetic_energy": "O 71%, Co 19%", "motion": "shifts H₂O groups"}, {"frequency_cm-1": 187, "symmetry": "Au", "relative_intensity": 2, "raman_active": false, "kinetic_energy": "O 60%, Co 27%"}, {"frequency_cm-1": 188, "symmetry": "Ag", "relative_intensity": null, "raman_active": true, "kinetic_energy": "O 91%", "motion": "shifts H₂O groups"}, {"frequency_cm-1": 195, "symmetry": "Au", "relative_intensity": 0, "raman_active": false, "kinetic_energy": "O 73%, Co 19%", "motion": "shifts H₂O groups"}, {"frequency_cm-1": 209, "symmetry": "Ag", "relative_intensity": null, "raman_active": true, "kinetic_energy": "O 86%", "motion": "shifts H₂O groups"}, {"frequency_cm-1": 212, "symmetry": "Au", "relative_intensity": 0, "raman_active": false, "kinetic_energy": "O 70%, Co 20%"}, {"frequency_cm-1": 219, "symmetry": "Ag", "relative_intensity": null, "raman_active": true, "kinetic_energy": "O 87%", "motion": "shifts H₂O groups"}, {"frequency_cm-1": 224, "symmetry": "Au", "relative_intensity": 3, "raman_active": false, "kinetic_energy": "O 64%, Co 23%"}, {"frequency_cm-1": 239, "symmetry": "Au", "relative_intensity": 1, "raman_active": false, "kinetic_energy": "O 77%", "motion": "shifts H₂O groups"}, {"frequency_cm-1": 246, "symmetry": "Ag", "relative_intensity": null, "raman_active": true, "kinetic_energy": "O 89%", "motion": "shifts H₂O groups"}, {"frequency_cm-1": 247, "symmetry": "Au", "relative_intensity": 0, "raman_active": false, "kinetic_energy": "O 79%", "motion": "shifts H₂O groups"}, {"frequency_cm-1": 254, "symmetry": "Ag", "relative_intensity": null, "raman_active": true, "kinetic_energy": "O 87%", "motion": "shifts H₂O groups"}, {"frequency_cm-1": 268, "symmetry": "Au", "relative_intensity": 0, "raman_active": false, "kinetic_energy": "O 85%", "motion": "shifts H₂O groups"}, {"frequency_cm-1": 270, "symmetry": "Ag", "relative_intensity": null, "raman_active": true, "kinetic_energy": "O 85%", "motion": "shifts H₂O groups"}, {"frequency_cm-1": 272, "symmetry": "Au", "relative_intensity": 2, "raman_active": false, "kinetic_energy": "O 81%", "motion": "shifts H₂O groups"}, {"frequency_cm-1": 319, "symmetry": "Ag", "relative_intensity": null, "raman_active": true, "kinetic_energy": "O 92%", "motion": "shifts H₂O groups"}, {"frequency_cm-1": 326, "symmetry": "Ag", "relative_intensity": null, "raman_active": true, "kinetic_energy": "O 92%"}, {"frequency_cm-1": 329, "symmetry": "Au", "relative_intensity": 0, "raman_active": false, "kinetic_energy": "O 92%", "motion": "bends SeO₄ groups"}, {"frequency_cm-1": 353, "symmetry": "Ag", "relative_intensity": null, "raman_active": true, "kinetic_energy": "O 81%", "motion": "shifts H₂O groups"}, {"frequency_cm-1": 364, "symmetry": "Ag", "relative_intensity": null, "raman_active": true, "kinetic_energy": "O 93%", "motion": "bends SeO₄ groups"}, {"frequency_cm-1": 372, "symmetry": "Au", "relative_intensity": 1, "raman_active": false, "kinetic_energy": "O 88%", "motion": "bends SeO₄ groups"}, {"frequency_cm-1": 382, "symmetry": "Ag", "relative_intensity": null, "raman_active": true, "kinetic_energy": "O 89%", "motion": "shifts H₂O groups"}, {"frequency_cm-1": 385, "symmetry": "Au", "relative_intensity": 3, "raman_active": false, "kinetic_energy": "O 72%, Se 16%", "motion": "bends SeO₄ groups"}, {"frequency_cm-1": 394, "symmetry": "Au", "relative_intensity": 2, "raman_active": false, "kinetic_energy": "O 69%, Co 20%", "motion": "shifts H₂O groups"}, {"frequency_cm-1": 404, "symmetry": "Ag", "relative_intensity": null, "raman_active": true, "kinetic_energy": "O 83%", "motion": "bends SeO₄ groups"}, {"frequency_cm-1": 406, "symmetry": "Au", "relative_intensity": 4, "raman_active": false, "kinetic_energy": "O 69%, Co 17%", "motion": "stretches Co–O"}, {"frequency_cm-1": 412, "symmetry": "Au", "relative_intensity": 2, "raman_active": false, "kinetic_energy": "O 63%, Co 20%, H 15%", "motion": "shifts H₂O groups"}, {"frequency_cm-1": 415, "symmetry": "Ag", "relative_intensity": null, "raman_active": true, "kinetic_energy": "O 73%, Se 16%", "motion": "bends SeO₄ groups"}, {"frequency_cm-1": 419, "symmetry": "Au", "relative_intensity": 0, "raman_active": false, "kinetic_energy": "O 67%", "motion": "bends SeO₄ groups"}, {"frequency_cm-1": 423, "symmetry": "Ag", "relative_intensity": null, "raman_active": true, "kinetic_energy": "O 78%"}, {"frequency_cm-1": 428, "symmetry": "Au", "relative_intensity": 8, "raman_active": false, "kinetic_energy": "O 69%", "motion": "bends SeO₄ groups"}, {"frequency_cm-1": 435, "symmetry": "Ag", "relative_intensity": null, "raman_active": true, "kinetic_energy": "O 83%"}, {"frequency_cm-1": 457, "symmetry": "Au", "relative_intensity": 3, "raman_active": false, "kinetic_energy": "O 54%, H 28%, Co 18%", "motion": "shifts H₂O groups"}, {"frequency_cm-1": 469, "symmetry": "Ag", "relative_intensity": null, "raman_active": true, "kinetic_energy": "H 87%", "motion": "turns H₂O groups"}, {"frequency_cm-1": 480, "symmetry": "Au", "relative_intensity": 10, "raman_active": false, "kinetic_energy": "H 69%, O 23%", "motion": "turns H₂O groups"}, {"frequency_cm-1": 502, "symmetry": "Au", "relative_intensity": 2, "raman_active": false, "kinetic_energy": "H 78%, O 18%", "motion": "turns H₂O groups"}, {"frequency_cm-1": 524, "symmetry": "Ag", "relative_intensity": null, "raman_active": true, "kinetic_energy": "H 88%", "motion": "turns H₂O groups"}, {"frequency_cm-1": 536, "symmetry": "Ag", "relative_intensity": null, "raman_active": true, "kinetic_energy": "H 89%", "motion": "turns H₂O groups"}, {"frequency_cm-1": 540, "symmetry": "Au", "relative_intensity": 4, "raman_active": false, "kinetic_energy": "H 90%", "motion": "turns H₂O groups"}, {"frequency_cm-1": 545, "symmetry": "Au", "relative_intensity": 20, "raman_active": false, "kinetic_energy": "H 88%", "motion": "turns H₂O groups"}, {"frequency_cm-1": 572, "symmetry": "Au", "relative_intensity": 1, "raman_active": false, "kinetic_energy": "H 94%", "motion": "turns H₂O groups"}, {"frequency_cm-1": 593, "symmetry": "Ag", "relative_intensity": null, "raman_active": true, "kinetic_energy": "H 94%", "motion": "turns H₂O groups"}, {"frequency_cm-1": 612, "symmetry": "Ag", "relative_intensity": null, "raman_active": true, "kinetic_energy": "H 93%", "motion": "turns H₂O groups"}, {"frequency_cm-1": 614, "symmetry": "Au", "relative_intensity": 7, "raman_active": false, "kinetic_energy": "H 88%", "motion": "turns H₂O groups"}, {"frequency_cm-1": 638, "symmetry": "Ag", "relative_intensity": null, "raman_active": true, "kinetic_energy": "H 93%", "motion": "turns H₂O groups"}, {"frequency_cm-1": 657, "symmetry": "Au", "relative_intensity": 6, "raman_active": false, "kinetic_energy": "H 93%", "motion": "turns H₂O groups"}, {"frequency_cm-1": 672, "symmetry": "Ag", "relative_intensity": null, "raman_active": true, "kinetic_energy": "H 91%", "motion": "turns H₂O groups"}, {"frequency_cm-1": 678, "symmetry": "Ag", "relative_intensity": null, "raman_active": true, "kinetic_energy": "H 92%", "motion": "turns H₂O groups"}, {"frequency_cm-1": 679, "symmetry": "Au", "relative_intensity": 3, "raman_active": false, "kinetic_energy": "H 94%", "motion": "turns H₂O groups"}, {"frequency_cm-1": 698, "symmetry": "Au", "relative_intensity": 8, "raman_active": false, "kinetic_energy": "H 91%", "motion": "turns H₂O groups"}, {"frequency_cm-1": 710, "symmetry": "Ag", "relative_intensity": null, "raman_active": true, "kinetic_energy": "H 92%", "motion": "turns H₂O groups"}, {"frequency_cm-1": 713, "symmetry": "Ag", "relative_intensity": null, "raman_active": true, "kinetic_energy": "H 95%", "motion": "turns H₂O groups"}, {"frequency_cm-1": 716, "symmetry": "Au", "relative_intensity": 6, "raman_active": false, "kinetic_energy": "H 92%", "motion": "turns H₂O groups"}, {"frequency_cm-1": 735, "symmetry": "Ag", "relative_intensity": null, "raman_active": true, "kinetic_energy": "H 93%", "motion": "turns H₂O groups"}, {"frequency_cm-1": 738, "symmetry": "Au", "relative_intensity": 0, "raman_active": false, "kinetic_energy": "H 95%", "motion": "turns H₂O groups"}, {"frequency_cm-1": 773, "symmetry": "Au", "relative_intensity": 6, "raman_active": false, "kinetic_energy": "H 92%", "motion": "turns H₂O groups"}, {"frequency_cm-1": 777, "symmetry": "Ag", "relative_intensity": null, "raman_active": true, "kinetic_energy": "H 91%", "motion": "turns H₂O groups"}, {"frequency_cm-1": 812, "symmetry": "Au", "relative_intensity": 3, "raman_active": false, "kinetic_energy": "H 75%, O 23%", "motion": "turns H₂O groups"}, {"frequency_cm-1": 818, "symmetry": "Ag", "relative_intensity": null, "raman_active": true, "kinetic_energy": "H 49%, O 46%"}, {"frequency_cm-1": 833, "symmetry": "Au", "relative_intensity": 15, "raman_active": false, "kinetic_energy": "O 50%, H 41%", "motion": "stretches Se–O antisymmetrically"}, {"frequency_cm-1": 833, "symmetry": "Ag", "relative_intensity": null, "raman_active": true, "kinetic_energy": "O 80%", "motion": "stretches Se–O"}, {"frequency_cm-1": 838, "symmetry": "Au", "relative_intensity": 3, "raman_active": false, "kinetic_energy": "O 85%", "motion": "stretches Se–O"}, {"frequency_cm-1": 843, "symmetry": "Au", "relative_intensity": 16, "raman_active": false, "kinetic_energy": "O 77%, Se 20%", "motion": "stretches Se–O antisymmetrically"}, {"frequency_cm-1": 849, "symmetry": "Ag", "relative_intensity": null, "raman_active": true, "kinetic_energy": "H 65%, O 32%", "motion": "turns H₂O groups"}, {"frequency_cm-1": 852, "symmetry": "Ag", "relative_intensity": null, "raman_active": true, "kinetic_energy": "O 58%, H 28%", "motion": "stretches Se–O antisymmetrically"}, {"frequency_cm-1": 862, "symmetry": "Ag", "relative_intensity": null, "raman_active": true, "kinetic_energy": "H 49%, O 40%"}, {"frequency_cm-1": 863, "symmetry": "Au", "relative_intensity": 14, "raman_active": false, "kinetic_energy": "O 67%, Se 17%, H 16%", "motion": "stretches Se–O antisymmetrically"}, {"frequency_cm-1": 876, "symmetry": "Au", "relative_intensity": 2, "raman_active": false, "kinetic_energy": "H 60%, O 31%", "motion": "turns H₂O groups"}, {"frequency_cm-1": 888, "symmetry": "Ag", "relative_intensity": null, "raman_active": true, "kinetic_energy": "O 65%, Se 18%, H 17%", "motion": "stretches Se–O antisymmetrically"}, {"frequency_cm-1": 899, "symmetry": "Ag", "relative_intensity": null, "raman_active": true, "kinetic_energy": "H 78%, O 17%", "motion": "turns H₂O groups"}, {"frequency_cm-1": 912, "symmetry": "Au", "relative_intensity": 1, "raman_active": false, "kinetic_energy": "H 89%", "motion": "turns H₂O groups"}, {"frequency_cm-1": 1618, "symmetry": "Au", "relative_intensity": 7, "raman_active": false, "kinetic_energy": "H 93%", "motion": "bends H₂O groups"}, {"frequency_cm-1": 1625, "symmetry": "Ag", "relative_intensity": null, "raman_active": true, "kinetic_energy": "H 93%", "motion": "bends H₂O groups"}, {"frequency_cm-1": 1633, "symmetry": "Au", "relative_intensity": 1, "raman_active": false, "kinetic_energy": "H 93%", "motion": "bends H₂O groups"}, {"frequency_cm-1": 1640, "symmetry": "Ag", "relative_intensity": null, "raman_active": true, "kinetic_energy": "H 93%", "motion": "bends H₂O groups"}, {"frequency_cm-1": 1642, "symmetry": "Au", "relative_intensity": 0, "raman_active": false, "kinetic_energy": "H 93%", "motion": "bends H₂O groups"}, {"frequency_cm-1": 1643, "symmetry": "Ag", "relative_intensity": null, "raman_active": true, "kinetic_energy": "H 93%", "motion": "bends H₂O groups"}, {"frequency_cm-1": 1654, "symmetry": "Ag", "relative_intensity": null, "raman_active": true, "kinetic_energy": "H 94%", "motion": "bends H₂O groups"}, {"frequency_cm-1": 1657, "symmetry": "Au", "relative_intensity": 2, "raman_active": false, "kinetic_energy": "H 94%", "motion": "bends H₂O groups"}, {"frequency_cm-1": 1679, "symmetry": "Ag", "relative_intensity": null, "raman_active": true, "kinetic_energy": "H 93%", "motion": "bends H₂O groups"}, {"frequency_cm-1": 1681, "symmetry": "Au", "relative_intensity": 2, "raman_active": false, "kinetic_energy": "H 94%", "motion": "bends H₂O groups"}, {"frequency_cm-1": 3336, "symmetry": "Ag", "relative_intensity": null, "raman_active": true, "kinetic_energy": "H 95%", "motion": "stretches O–H"}, {"frequency_cm-1": 3343, "symmetry": "Au", "relative_intensity": 60, "raman_active": false, "kinetic_energy": "H 94%", "motion": "stretches O–H"}, {"frequency_cm-1": 3352, "symmetry": "Ag", "relative_intensity": null, "raman_active": true, "kinetic_energy": "H 94%", "motion": "stretches O–H"}, {"frequency_cm-1": 3363, "symmetry": "Au", "relative_intensity": 58, "raman_active": false, "kinetic_energy": "H 94%", "motion": "stretches O–H"}, {"frequency_cm-1": 3392, "symmetry": "Au", "relative_intensity": 26, "raman_active": false, "kinetic_energy": "H 95%", "motion": "stretches O–H"}, {"frequency_cm-1": 3393, "symmetry": "Ag", "relative_intensity": null, "raman_active": true, "kinetic_energy": "H 95%", "motion": "stretches O–H"}, {"frequency_cm-1": 3399, "symmetry": "Ag", "relative_intensity": null, "raman_active": true, "kinetic_energy": "H 94%", "motion": "stretches O–H"}, {"frequency_cm-1": 3404, "symmetry": "Au", "relative_intensity": 2, "raman_active": false, "kinetic_energy": "H 94%", "motion": "stretches O–H"}, {"frequency_cm-1": 3416, "symmetry": "Au", "relative_intensity": 100, "raman_active": false, "kinetic_energy": "H 94%", "motion": "stretches O–H"}, {"frequency_cm-1": 3422, "symmetry": "Ag", "relative_intensity": null, "raman_active": true, "kinetic_energy": "H 93%", "motion": "stretches O–H"}, {"frequency_cm-1": 3439, "symmetry": "Au", "relative_intensity": 61, "raman_active": false, "kinetic_energy": "H 92%", "motion": "stretches O–H antisymmetrically"}, {"frequency_cm-1": 3445, "symmetry": "Ag", "relative_intensity": null, "raman_active": true, "kinetic_energy": "H 94%", "motion": "stretches O–H"}, {"frequency_cm-1": 3504, "symmetry": "Ag", "relative_intensity": null, "raman_active": true, "kinetic_energy": "H 94%", "motion": "stretches O–H"}, {"frequency_cm-1": 3509, "symmetry": "Au", "relative_intensity": 51, "raman_active": false, "kinetic_energy": "H 94%", "motion": "stretches O–H"}, {"frequency_cm-1": 3532, "symmetry": "Au", "relative_intensity": 21, "raman_active": false, "kinetic_energy": "H 94%", "motion": "stretches O–H"}, {"frequency_cm-1": 3534, "symmetry": "Ag", "relative_intensity": null, "raman_active": true, "kinetic_energy": "H 94%", "motion": "stretches O–H"}, {"frequency_cm-1": 3613, "symmetry": "Ag", "relative_intensity": null, "raman_active": true, "kinetic_energy": "H 94%", "motion": "stretches O–H"}, {"frequency_cm-1": 3613, "symmetry": "Au", "relative_intensity": 21, "raman_active": false, "kinetic_energy": "H 94%", "motion": "stretches O–H"}, {"frequency_cm-1": 3654, "symmetry": "Au", "relative_intensity": 22, "raman_active": false, "kinetic_energy": "H 94%", "motion": "stretches O–H"}, {"frequency_cm-1": 3662, "symmetry": "Ag", "relative_intensity": null, "raman_active": true, "kinetic_energy": "H 94%", "motion": "stretches O–H"}]}, "structure": {"cell": {"a": 6.16, "b": 6.263, "c": 10.448, "alpha": 76.26, "beta": 81.86, "gamma": 70.99}, "sites": [["Co", "1a", 0, 0, 0], ["Co", "1g", 0, 0.5, 0.5], ["H", "2i", 0.1091, 0.1583, 0.709], ["H", "2i", 0.1052, 0.3138, 0.0949], ["H", "2i", 0.1681, 0.6217, 0.8866], ["H", "2i", 0.2244, 0.789, 0.5109], ["H", "2i", 0.2693, 0.9395, 0.298], ["H", "2i", 0.2449, 0.6087, 0.6475], ["H", "2i", 0.3015, 0.1062, 0.3772], ["H", "2i", 0.3454, 0.1596, 0.6293], ["H", "2i", 0.3498, 0.1742, 0.8711], ["H", "2i", 0.4399, 0.898, 0.8944], ["Se", "2i", 0.3569, 0.528, 0.2109], ["O", "2i", 0.0278, 0.7321, 0.9164], ["O", "2i", 0.145, 0.6922, 0.5754], ["O", "2i", 0.1753, 0.791, 0.1733], ["O", "2i", 0.1797, 0.1961, 0.6209], ["O", "2i", 0.2923, 0.4109, 0.3646], ["O", "2i", 0.3056, 0.0327, 0.9018], ["O", "2i", 0.3522, 0.3646, 0.1104], ["O", "2i", 0.3476, 0.9437, 0.3715], ["O", "2i", 0.3822, 0.4479, 0.7967]], "relaxed_in": "r²SCAN+U+rVV10 (U = 2.3 eV on Co)", "starting_structure": "a calculated one from the Materials Project"}, "ground_state": {"method": "r²SCAN+U+rVV10", "program": "dft", "energy_above_hull_meV_per_atom": 0, "magnetic_order": "ferromagnetic", "kind_of_order_is_decided_in_this_method": false}, "notes_on_the_results": {"notes": ["The Born charges, as means over directions and each element's atoms, are 2.18 for Co, 0.60 for H, 3.27 for Se and −1.27 for O. A line's dipole needn't follow from the mean Born charges, since their principal values run from 0.19 to 1.44 for H and from −2.27 to −0.77 for O.", "The remaining notes are on the crystal's structure and ground state.", "The magnetic order is undecided, since the lowest states are too close to rank with confidence."]}, "run_times": {"this_property": ["r²SCAN+U+rVV10 finite-difference Γ-point phonons with their ground state (42 atoms, 32 k-points, spin-polarised): 66 min on 16 vCPUs (Intel Xeon).", "r²SCAN+U+rVV10 single point with Berry-phase polarisation, 127 runs (42 atoms, 48 k-points, spin-polarised): 14 s to 1.8 min each on 16 vCPUs, summing to 76 min.", "HSE06 single point (42 atoms, 8 k-points, spin-polarised): 91 s on 16 vCPUs (Intel Xeon).", "HSE06 DFPT permittivity and Born charges with their ground state (42 atoms, 8 k-points, further k-points of its own for the field's response, spin-polarised): 6.4 min on 32 vCPUs (Intel Xeon).", "Together these used 42 vCPU-hours."]}}